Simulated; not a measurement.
{"formula": "CuNiFeF6", "space_group": "P4_2nm", "property": "magnetic ground state among collinear orders", "method": {"name": "r²SCAN+U (U = 2.4 eV on Ni and 2.5 eV on Fe)", "program": "dft", "known_error": "On oxides and halides with a U in our tests, it told rightly whether a magnet has a net moment or is an antiferromagnet in 158 of 184, missed measured ordered moments by 0.3 μB on average, and gave an order to 10 of 11 that really have none. Its competing phases and elements may have used any of our builds. Put on one zero, their energies agreed within 0.13 meV per atom in nine of ten, but about one magnetic run in fifty ended in another state."}, "notes": ["The moments are spins alone, and a site's is that within a sphere whose radius is about 0.4 of its atom's shortest bond.", "A label such as F1 counts that element's sites, in the structure's order."], "caution": "Some of these results are doubtful; see the notes after them.", "structure": {"cell": {"a": 4.628, "c": 9.636}, "sites": [["Cu", "2a", 0, 0, 0], ["Ni", "2a", 0, 0, 0.3343], ["Fe", "2a", 0, 0, 0.6677], ["F", "4c", 0.2028, 0.2028, 0.497], ["F", "4c", 0.1978, 0.1978, 0.1735], ["F", "4c", 0.2007, 0.2007, 0.8323]], "relaxed_in": "r²SCAN+U (U = 2.4 eV on Ni and 2.5 eV on Fe)", "starting_structure": "a calculated one from the Alexandria database"}, "values": {"magnetic_order": "ferrimagnetic", "kind_of_order_is_decided_in_this_method": true, "net_moment_μB_per_formula_unit": 3.0, "magnetisation_T": 0.34, "site_moments_μB": {"Cu": 0.68, "Ni": -1.73, "Fe": 3.56, "F1": 0.05}, "list_of_orders": [{"order": "the ground state's order (spins opposed in none of the Cu–Fe pairs at 3.21 Å, all of the Fe–Ni pairs at 3.22 Å, all of the Cu–Ni pairs at 3.23 Å, all at 3.64 Å, all of the Fe–Ni pairs at 3.65 Å and none of the Cu–Cu pairs at 4.63 Å)", "energy_meV_per_magnetic_atom": -16.9}, {"order": "spins opposed in none of the Cu–Fe pairs at 3.21 Å, all of the Fe–Ni pairs at 3.22 Å, none of the Cu–Ni pairs at 3.23 Å, half at 3.64 Å, half of the Fe–Ni pairs at 3.65 Å and all of the Cu–Cu pairs at 4.63 Å", "energy_meV_per_magnetic_atom": -14.7}, {"order": "spins opposed in none of the Cu–Fe pairs at 3.21 Å, none of the Fe–Ni pairs at 3.22 Å, none of the Cu–Ni pairs at 3.23 Å, all at 3.64 Å, all of the Fe–Ni pairs at 3.65 Å and none of the Cu–Cu pairs at 4.63 Å", "energy_meV_per_magnetic_atom": -9.9}, {"order": "spins opposed in all of the Cu–Fe pairs at 3.21 Å, all of the Fe–Ni pairs at 3.22 Å, all of the Cu–Ni pairs at 3.23 Å, half at 3.64 Å, half of the Fe–Ni pairs at 3.65 Å and all of the Cu–Cu pairs at 4.63 Å", "energy_meV_per_magnetic_atom": -3.6}, {"order": "parallel spins", "energy_meV_per_magnetic_atom": 0}, {"order": "Cu and Ni opposed to Fe (spins opposed in all of the Cu–Fe pairs at 3.21 Å, all of the Fe–Ni pairs at 3.22 Å, none of the Cu–Ni pairs at 3.23 Å, none at 3.64 Å, all of the Fe–Ni pairs at 3.65 Å and none of the Cu–Cu pairs at 4.63 Å)", "energy_meV_per_magnetic_atom": 15.1}, {"order": "Cu opposed to Ni and Fe (spins opposed in all of the Cu–Fe pairs at 3.21 Å, none of the Fe–Ni pairs at 3.22 Å, all of the Cu–Ni pairs at 3.23 Å, all at 3.64 Å, none of the Fe–Ni pairs at 3.65 Å and none of the Cu–Cu pairs at 4.63 Å)", "energy_meV_per_magnetic_atom": 16.0}]}, "ground_state": {"method": "r²SCAN+U", "program": "dft", "energy_above_hull_meV_per_atom": 29}, "notes_on_the_results": {"notes": ["By their coarse meshes of k-points, the list's energies can be several meV off.", "Spins are opposed in all of the Fe–Ni pairs at 3.21 Å and in all of the Cu–Ni pairs at 3.22 Å.", "This is the lowest state found from 31 collinear starts. The list's distances and energies, per Cu or Ni or Fe atom, are from rougher runs with fewer k-points, on the structure relaxed from parallel spins. With the two compared states relaxed and with the full k-points, this state lies 17.3 meV per Cu or Ni or Fe atom below parallel spins. The list leaves out further states, from −8.4 up.", "The electrons with a U may settle in several states, and this is the lowest that a search found in this cell.", "The crystal has moments on Cu, which has no U, and in our tests on such compounds so narrow a gap in r²SCAN+U was typically a seventh of HSE06's."]}}